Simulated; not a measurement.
{"formula": "SbOF3", "space_group": "P2_12_12_1", "property": "spin–orbit splittings at the band edges", "method": {"name": "r²SCAN with spin–orbit coupling", "program": "dft", "known_error": "In our tests on 11 semiconductors with no atom heavier than tellurium, r²SCAN's split-off energies were typically 5% under the measured ones (in Carrier and Wei, arXiv:cond-mat/0403409), while its gaps are usually too narrow, and its spin splittings have had only one test against measurement (Sakano et al., arXiv:1205.3005)."}, "notes": ["The bands, and so the gap, were made self-consistent with spin–orbit coupling, with no atom moved.", "Coordinates of k are in the reciprocal axes of the conventional cell.", "The remaining notes are on the crystal's structure and ground state.", "The gap of a halide in r²SCAN is typically 25 to 35% too narrow, by our tests."], "caution": "The crystal's structure or ground state is in some doubt; see the notes after the results.", "structure": {"cell": {"a": 5.196, "b": 5.505, "c": 9.223}, "sites": [["Sb", "4a", 0.148, 0.1438, 0.1136], ["O", "4a", 0.1846, 0.658, 0.4714], ["F", "4a", 0.0412, 0.4528, 0.226], ["F", "4a", 0.0892, 0.8563, 0.7505], ["F", "4a", 0.2582, 0.1584, 0.5409]], "relaxed_in": "r²SCAN", "starting_structure": "a guess, made by putting other elements into another crystal's structure, and relaxing or resizing it with learned potentials"}, "values": {"r²SCAN_gap_without_the_coupling_eV": 3.0, "r²SCAN_gap_with_the_coupling_eV": 3.0, "valence_top_at": "near k = (0, 0.25, 0)", "conduction_bottom_at": "Γ", "valence_spin_splitting_meV": 1, "conduction_spin_splitting_meV": 0, "conduction_spin_splitting_coefficient_α_eV_Å": "under 0.05"}, "ground_state": {"method": "r²SCAN", "program": "dft", "energy_above_hull_meV_per_atom": 4, "magnetic_order": "none"}, "notes_on_the_results": {"notes": ["Without the coupling, neither edge is a threefold level that lies clear of the other bands, so no split-off energy is given.", "Spins at the valence edge: the band's two branches lie within 1 meV of each other. The edge is a valley away from the k-points at which time reversal makes them meet, so it has no linear coefficient.", "Spins at the conduction edge: the band's two branches lie within 1 meV of each other. Near Γ they have no splitting that is linear in k, or one with a coefficient under 0.05 eV Å. The fit gives about 0.039, which is too small to be resolved here.", "The remaining notes are on the crystal's structure and ground state.", "Only estimates put some other structures of this formula higher, so one may still be lower. They rest on stored DFT results in the DFT code's r²SCAN+D4, shifted by a fit to the scale of the DFT code's r²SCAN. Only the shift depends on structures that a learned potential relaxed."]}, "run_times": {"this_property": ["r²SCAN+SOC single point with band energies (20 atoms, 36 k-points, with a search for the band edges over many further k-points): 72 s on 16 vCPUs (AMD EPYC)."]}}